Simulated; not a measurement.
{"formula": "YbNi4Au", "space_group": "F-43m", "property": "electric field gradients and quadrupole couplings", "method": {"name": "r²SCAN", "program": "our DFT code", "known_error": "In our tests on 74 crystals, none a known magnet or with a U, 83 quadrupole couplings lay typically 10% from the measured ones, but small ones can be far off, and in four salts with nearly degenerate d orbitals Fe's Mössbauer splittings were mostly 1.6 to 3 times too large."}, "notes": ["The gradients are for atoms at rest. Vzz is the tensor's principal value of largest size. A coupling is the size of eQVzz/h, for the isotope's tabulated quadrupole moment Q (Stone, IAEA, INDC(NDS)-0833, 2021).", "Spin–orbit coupling is left out, which can move the gradients at and beside Yb and Au. In our tests it moved some heavy elements' by next to nothing, and Bi's in Bi₂Se₃ by over half.", "The gradient at Ni is less sure than the known error says. In our repeats of gradients over 0.3 × 10²¹ V/m² that passed our other checks, our DFT code's and VASP's sizes differed by over a quarter at 17 of 48 sites of Ni and 12 of 44 of Ir, against 4% of all others.", "The gradients are those of the magnetic state, whose order, uneven filling of the orbitals or slight distortion can give a site a gradient or an asymmetry that the structure's symmetry forbids. Where it makes a site's atoms differ, the largest is given. An NQR line leaves out the hyperfine field of that order, which would split it.", "The remaining notes are on the crystal's structure and ground state.", "r²SCAN binds trivalent Yb too weakly, by about 0.6 eV for each Yb atom beyond its usual error, and divalent YbCl₂ by 0.4, in our tests against measurement. It also puts Yb's filled 4f levels too high, which narrows the gap of a compound of divalent Yb or closes it.", "r²SCAN can give a metal moments that are too large, or that the real one lacks, and can choose the wrong order."], "caution": "The crystal's structure or ground state is in some doubt; see the notes after the results.", "values": {"sites": {"Yb": {"Vzz_1e21_V_per_m2": 0.0}, "Ni": {"Vzz_1e21_V_per_m2": 0.47, "asymmetry": 0.0, "Vzz_axis": "along ⟨111⟩", "isotope": "61Ni", "quadrupole_coupling_size_MHz": 1.82, "highest_NQR_line_MHz": 0.912}, "Au": {"Vzz_1e21_V_per_m2": 0.0}}}, "structure": {"cell": {"a": 6.89}, "sites": [["Yb", "4a", 0, 0, 0], ["Ni", "16e", 0.6244, 0.6244, 0.6244], ["Au", "4c", 0.25, 0.25, 0.25]], "relaxed_in": "r²SCAN", "starting_structure": "a calculated one from the Materials Project"}, "ground_state": {"method": "r²SCAN", "program": "our DFT code", "energy_above_hull_meV_per_atom": 67, "magnetic_order": "ferromagnetic", "kind_of_order_is_decided_in_this_method": false}, "notes_on_the_results": {"notes": ["Among the atoms of Ni, Vzz lies along 4 different directions.", "By Löwdin's projections, Ni's d orbitals hold 8.86 electrons, and dxy + dx²−y² − (dxz + dyz)/2 − dz² is +0.17, with z along the axis of Vzz. These counts move charge from anions to cations, so they compare only between sites with like neighbours, and to about 0.03 electron. A positive imbalance makes Vzz more positive, but uneven p orbitals, which aren't counted, often outweigh it.", "The remaining notes are on the crystal's structure and ground state.", "The magnetic order is undecided, since the lowest states are too close to rank with confidence.", "Spin–orbit coupling takes the ground state's density of states at the Fermi level from 1.56 to 1.98 per eV per atom. So large a change may come from a sharp peak, and is then unreliable."]}, "run_times": {"this_property": ["Our DFT code, r²SCAN single point with electric field gradients (6 atoms, 17×17×17 k-mesh, spin-polarised): 1.7 min on 16 vCPUs (AMD EPYC).", "Our DFT code, r²SCAN single point with electric field gradients (6 atoms, 13×13×13 k-mesh, spin-polarised): 2.7 min on 4 vCPUs (AMD EPYC).", "Our DFT code, r²SCAN single point (6 atoms, 10×10×10 k-mesh, spin-polarised): 81 s on 4 vCPUs (AMD EPYC).", "Together these used 44 vCPU-minutes."]}}